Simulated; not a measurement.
{"material": "P6/mmm YGa₂(0001) on R-3m Bi₃Se₄(0001)", "family": "joints between two conductors", "design": {"substrate": "Bi3Se4", "film": "YGa2", "fit": 1}, "method": "One abrupt interface between two stoichiometric slabs in vacuum, at 0 K, with the film strained to the substrate. Indices are on the axes of each space group's standard setting. Each crystal was relaxed beforehand in r²SCAN+rVV10 in VASP. The learned potential PET-MAD ranked its faces and endings, and with D3 chose the arrangement, and but for magnetic metals and some other magnets set the film's thinning and inner displacements and each slab's far face, which DFT holds as they are. r²SCAN+rVV10 in our DFT code (PAW, 480 eV, dipole correction) relaxed up to 6 Å on each side of the interface, and the same atoms of each slab alone, for up to three pairs of endings. The values are those of the pair with the highest work of separation less the cost of its two cuts, which is the potential's less what the bare slabs gain in DFT.", "check_against_measurements": {"summary": "The works were compared with published values for 30 pairs. The 6 pairs of solid elements, whose values rest on estimated surface energies, were 0.27 J/m² off (root mean square), but the 24 of a metal on a carbide, nitride or boride, mostly measured as liquid drops and then raised by 28% (the median by which the solid metals' calculated surface energies exceed their liquids' measured surface tensions), were 1.3 J/m² too high on average, and their differences hardly beat predicting none (1.15 against 1.26 J/m²). The work functions of 41 faces, nearly all of elements, were 0.31 eV off, and 0.11 eV too low on average. Works between other compounds, and the distance, are unchecked. About a fifth of the library was added after this comparison: most of its magnets, ordered alloys and semimetals, every crystal of over 24 atoms, and those with Pr, Nd or a noble gas.", "properties": {"work of separation": {"bar": "missed, with an error in a change of 1.18 J/m², against a bar of 0.45 and 1.44 for predicting no change", "least_change_taken_as_resolved": "1.45 J/m²"}, "contact potential": {"bar": "missed, with an error in a change of 0.41 eV, against a bar of 0.30 and 0.82 for predicting no change", "least_change_taken_as_resolved": "0.45 eV"}}}, "warnings": ["Nothing tests how far the two crystals would react in time, or whether this interface could be grown. Other faces, endings or oxygen contents can give very different values."], "caution": "Some of these results are doubtful; see the notes after them.", "substrate": {"formula": "Bi3Se4", "space_group": "R-3m", "lattice_lengths_A": [4.327, 4.327, 37.874], "face": "(0001)", "cells_in_the_ending": 1, "outer_planes_before_relaxing": "Se, Bi at 1.4 Å", "on_the_relaxed_bare_face": "each element's outermost atom lies at a depth of 0.0 Å for Se and 1.4 Å for Bi", "bare_work_function_eV": 4.76}, "film": {"formula": "YGa2", "space_group": "P6/mmm", "lattice_lengths_A": [4.164, 4.164, 4.111], "face": "(0001)", "cells_in_the_ending": 1, "outer_planes_before_relaxing": "Y, Ga₂ at 2.1 Å", "on_the_relaxed_bare_face": "each element's outermost atom lies at a depth of 0.0 Å for Y and 1.6 Å for Ga", "note": "The lattice lengths are the unstrained crystal's, and the bare levels the strained film's.", "bare_work_function_eV": 3.27}, "fit": "1 cell of YGa₂(0001) on 1 of Bi₃Se₄(0001), with [2-1-10] along [1-210], in 16.2 Å² and 16 atoms; the film is strained by +3.9% and +3.9% in the plane and −5.4% along its normal", "values": {"work_of_separation_J_per_m2": 2.48, "shortest_distance_across_A": 2.87, "contact_potential_eV": -1.49}, "standard_errors": {}, "definitions": {"work_of_separation_J_per_m2": "The energy to part the interface into two relaxed slabs, with the film still strained.", "shortest_distance_across_A": "The shortest distance between an atom of the substrate and one of the film.", "contact_potential_eV": "The film's work function less the substrate's, on the bare faces that join."}, "search": ["the learned potential PET-MAD, with D3's dispersion, relaxed 32 placings of 2 pairs of endings, and has a work of separation of 2.64 J/m² for this one", "Bi₃Se₄ ends, before relaxing and in one cell of its face, in Se, Bi at 1.4 Å", "YGa₂ ends, before relaxing and in one cell of its face, in Y, Ga₂ at 2.1 Å"], "other_endings": [], "bonding": "shortest distance across 2.87 Å (Y–Se, the film's atom first); contacts within 1.17 times their covalent radii and 0.7 Å of both atoms' shortest: Y–Se 18.5 per nm² at 2.87–2.93 Å", "structure": {"cell_A": [[4.327, 0.0, 0.0], [-2.164, 3.747, 0.0], [0.0, 0.0, 35.84]], "symbols": "Se Bi Se Bi Se Bi Se Ga Ga Y Ga Ga Y Ga Ga Y", "substrate_atoms": 7, "positions_from_the_learned_potential_A": [[4.33, 0.0, 7.04], [0.0, 2.5, 8.44], [2.16, 1.25, 10.42], [0.0, 0.0, 12.05], [0.0, 2.43, 13.65], [2.17, 2.22, 15.73], [0.0, 2.09, 17.82], [0.0, 2.14, 28.8], [2.16, 0.89, 28.8], [2.17, 3.39, 27.13], [0.0, 2.14, 25.15], [2.17, 0.89, 25.17], [2.17, 3.39, 23.24], [0.0, 2.14, 21.67], [2.17, 0.89, 21.08], [2.17, 3.38, 19.28]], "relaxed_positions_A": [[4.33, 0.0, 7.04], [0.0, 2.5, 8.44], [2.16, 1.25, 10.42], [0.0, 0.0, 12.05], [0.04, 2.4, 13.63], [2.16, 2.27, 15.69], [0.05, 2.12, 17.8], [0.05, 2.15, 28.89], [2.22, 0.9, 28.89], [2.22, 3.4, 27.22], [0.06, 2.15, 25.24], [2.22, 0.9, 25.26], [2.23, 3.4, 23.33], [0.05, 2.16, 21.6], [2.2, 0.92, 21.11], [2.22, 3.42, 19.28]], "largest_force_eV_per_A": 0.018}, "notes_on_the_results": {"warnings": ["The joined cell has rearranged, moving an atom of Se in Bi₃Se₄ by 2.3 Å, and another search could end elsewhere.", "In the joined cell, through much of the slab of Bi₃Se₄, some distances between neighbours have changed by about 1.0 Å beyond any strain, so it may no longer have the structure that is named."]}, "run_times": ["structure search with the learned potential PET-MAD and D3 (16 atoms): 75 s on 16 vCPUs (AMD EPYC).", "r²SCAN+rVV10 relaxation of a slab in our DFT code, 2 runs (7 to 16 atoms): 19 to 39 s each on 16 vCPUs (AMD EPYC, Intel Xeon).", "r²SCAN+rVV10 single point of a slab in our DFT code, 2 runs (7 to 16 atoms): 14 to 63 s each on 16 vCPUs (AMD EPYC, Intel Xeon).", "r²SCAN+rVV10 relaxation of a slab in our DFT code (9 atoms): 50 s on 16 vCPUs (Intel Xeon).", "r²SCAN+rVV10 single point of a slab in our DFT code (9 atoms): 42 s on 16 vCPUs (Intel Xeon)."]}